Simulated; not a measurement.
{"formula": "YScRuSi2", "space_group": "I-4m2", "property": "plasma frequency and Fermi velocity", "method": {"name": "r²SCAN", "program": "The DFT code and BoltzTraP2 26.3.1", "known_error": "In our tests on 28 metals, its plasma frequencies missed the measured ones by 13% in the median and were mostly too high, most of all in the magnets Fe and FeSn, at 1.7 and 2.6 times the measured."}, "notes": ["BoltzTraP2 interpolated the bands from 210 irreducible k-points. The sums over the Fermi surface are at 300 K, without spin–orbit coupling. The plasma frequency is Drude's, unscreened. All electrons are taken to have one mean free path λ, which isn't calculated. Correlations that make electrons heavier are left out."], "structure": {"cell": {"a": 4, "c": 11.304}, "sites": [["Y", "2a", 0, 0, 0], ["Sc", "2c", 0, 0.5, 0.25], ["Ru", "2d", 0, 0.5, 0.75], ["Si", "4e", 0, 0, 0.396]], "relaxed_in": "r²SCAN", "starting_structure": "a calculated one from the Alexandria database"}, "values": {"plasma_frequency_eV": 3.73, "rms_fermi_velocity_1e5_m_per_s": 4.94, "resistivity_times_mean_free_path_1e-16_ohm_m2": 18.1, "lowest_plasma_frequency_eV": 3.2, "highest_plasma_frequency_eV": 3.97, "resistivity_times_mean_free_path_along_best_axis_1e-16_ohm_m2": 16.6, "resistivity_times_mean_free_path_along_worst_axis_1e-16_ohm_m2": 21.9}, "ground_state": {"method": "r²SCAN", "program": "dft", "energy_above_hull_meV_per_atom": 102, "magnetic_order": "none"}, "notes_on_the_results": {"notes": ["The plasma frequency is 3.97 eV in the ab plane and 3.20 along c, with a root mean square of 3.73. On their own k-mesh, these sums have 0.39 states per eV and atom at the Fermi level.", "The resistivity times λ is 16.6 × 10⁻¹⁶ Ω m² in the ab plane and 21.9 along c, with a harmonic mean of 18.1."]}, "run_times": {"this_property": ["r²SCAN single point with band energies, 3 runs (5 atoms, 512 k-points): from 16 s (bands at 87 k-points) to 31 s (bands at 320 k-points) on 4 vCPUs (Intel Xeon), summing to 69 s.", "BoltzTraP2, band interpolation and Boltzmann transport, 2 runs (5 atoms, 4 bands): 3 s (87 irreducible k-points) and 4 s (210 irreducible k-points) on 4 vCPUs (AMD EPYC).", "Together these used 5.1 vCPU-minutes."]}}